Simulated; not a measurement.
{"formula": "RbLiReCl6", "space_group": "P-31c", "property": "relaxed structure and formation energy", "method": {"name": "r²SCAN+rVV10", "program": "dft"}, "notes": ["A learned potential took the relaxation's first steps, and DFT finished it. No distortion of lower symmetry was looked for, except any that an order of spins or orbitals brings, so the crystal may be unstable against one.", "The values with spin–orbit coupling rest on a further run, with no atom moved and the spins started along c. All the others leave it out.", "The hull is built from a list of measured and predicted phases of these elements, in the same method. Most of those were relaxed by a learned potential and then loosely by DFT, which in a few left the potential's cell as it was.", "In our tests the cohesive energies of 22 transition metals missed by 0.4 eV per atom on average, and a compound carries its elements' errors in proportion.", "The formation energy is relative to bcc Rb, bcc Li, hcp Re and Cl₂ molecules.", "Our list of phases has no other structure of this formula, so none was compared.", "Its gap is called direct or indirect in the zone of the magnetic cell, which is twice as large as the crystal's primitive cell and folds its bands.", "Without a U, the gap in r²SCAN+rVV10 of a compound with moments on an open d shell can be several times too narrow.", "With spin–orbit coupling a gap in r²SCAN+rVV10 is usually too narrow, so it needn't be nearer the real one than the gap without.", "The magnetic orders were compared without spin–orbit coupling, which is strong on Re, and can change which is lowest.", "r²SCAN+rVV10 can choose the wrong magnetic order, or give one to a crystal that really has none."], "caution": "Some of these results are doubtful; see the notes after them.", "structure": {"cell": {"a": 6.346, "c": 14.529}, "sites": [["Rb", "2b", 0, 0, 0], ["Li", "2c", "1/3", "2/3", 0.25], ["Re", "2d", "2/3", "1/3", 0.25], ["Cl", "12i", 0.0201, 0.373, 0.6559]], "relaxed_in": "r²SCAN+rVV10", "before_relaxation": {"source": "a calculated one from the Alexandria database", "space_group": "P-31c", "cell": {"a": 6.54, "c": 14.653}, "sites": [["Rb", "2b", 0, 0, 0], ["Li", "2c", "1/3", "2/3", 0.25], ["Re", "2d", "2/3", "1/3", 0.25], ["Cl", "12i", 0.0253, 0.3816, 0.6563]]}}, "values": {"formation_energy_eV_per_atom": -1.523, "energy_above_hull_meV_per_atom": 36, "cohesive_energy_eV_per_atom": 3.56, "band_gap_eV": 2.01, "gap_is_direct": false, "least_direct_gap_eV": 2.03, "density_g_per_cm3": 3.22, "volume_Å3_per_atom": 28.15, "magnetic_order": "antiferromagnetic", "kind_of_order_is_decided_in_this_method": true, "net_moment_μB_per_formula_unit": 0.0, "formation_energy_with_spin_orbit_eV_per_atom": -1.515, "band_gap_with_spin_orbit_eV": 1.77, "dimensions_of_bonding": 3, "is_polar": false, "nearest_neighbours_Å": {"Re–Cl": 2.36, "Li–Cl": 2.53, "Rb–Cl": 3.23}, "neighbours": {"Rb": "6 Cl at 3.23 Å [RbCl₆ octahedron, angles 76 to 104°]", "Li": "6 Cl at 2.53 Å [LiCl₆ octahedron, angles 80 to 94°]", "Re": "6 Cl at 2.36 Å [ReCl₆ octahedron, angles 87 to 94°]", "Cl": "1 Re at 2.36 Å, 1 Li at 2.53 Å and 1 Rb at 3.23 Å"}, "shortest_distances_of_other_pairs_Å": {"Li–Re": 3.66}, "lowest_mixture_of_other_formulas": [{"formula": "Rb2ReCl6", "space_group": "Fm-3m", "share_of_atoms": 0.5, "formation_energy_eV_per_atom": -1.675, "structure_is_by_analogy": true}, {"formula": "ReCl4", "space_group": "P2/c", "share_of_atoms": 0.278, "formation_energy_eV_per_atom": -0.897, "structure_is_from": "the Materials Project"}, {"formula": "LiCl", "space_group": "Fm-3m", "share_of_atoms": 0.222, "formation_energy_eV_per_atom": -2.126, "structure_is_from": "the Materials Project"}], "energy_above_that_mixture_meV_per_atom": 36}, "notes_on_the_results": {"notes": ["Through its 6 Cl, Li shares edges with 3 Re. Through its 6 Cl, Re shares edges with 3 Li. That count leaves out Rb.", "Its band edges weren't searched for again with spin–orbit coupling, so its gap with that may be too wide."], "on_the_method": {"known_error": "On compounds with a large volume per atom in our tests, it missed measured formation enthalpies by 0.06 eV per atom and volumes by 1.7% on average. Its competing phases and elements may have used any of our builds. Put on one zero, their energies agreed within 0.13 meV per atom in nine of ten, but about one magnetic run in fifty ended in another state."}}, "run_times": {"relaxation_and_ground_state": ["The learned potential PET-MAD, first guess at the structure, which DFT may not use (18 atoms): 19 s on 4 vCPUs (AMD EPYC).", "r²SCAN+rVV10 single point, 4 runs (18 atoms, 32 k-points): from 8 s (light settings) to 15 s (spin-polarised) on 4 vCPUs (Intel Xeon), summing to 49 s.", "r²SCAN+rVV10 single point, 6 runs (spin-polarised): from 13 s (36 atoms, 16 k-points, light settings) to 45 s (36 atoms, 54 k-points) on 16 vCPUs (Intel Xeon), summing to 2.2 min.", "r²SCAN+rVV10 relaxation (18 atoms, 32 k-points, spin-polarised, 5 steps): 17 s on 16 vCPUs (Intel Xeon).", "r²SCAN+rVV10 single point with band energies, 4 runs (36 atoms, spin-polarised): from 31 s (6 k-points, bands at 10 k-points) to 4.2 min (54 k-points, bands at 47 k-points) on 16 vCPUs (Intel Xeon), summing to 8.2 min.", "r²SCAN+rVV10+SOC single point with band energies (36 atoms, 6 k-points, bands at 10 k-points): 86 s on 16 vCPUs (Intel Xeon).", "Together these used 3.3 vCPU-hours."]}}